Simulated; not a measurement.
{"formula": "CaScIn", "space_group": "P6_3/mmc", "property": "Bader charges", "method": {"name": "r²SCAN, with Bader's analysis of the density", "program": "our DFT code", "known_error": "In our tests on over 100 crystals, our DFT code's and VASP's mean charges of an element differed by 0.01 e in the median, and by about 0.3 e at most, in perchlorates, where our DFT code's match a calculation with all the electrons."}, "notes": ["A Bader charge is not an oxidation state: in a salt it's usually smaller, and in an alloy it also counts how the atoms share the space.", "Our own script averages the atoms' charges, and gives any maximum of the density on a bond between two like atoms of a non-metal or metalloid to those atoms.", "Electrons between the atoms, as in an electride, count as an atom's unless the density has a maximum there."], "values": {"mean_charges_e": {"Ca": 1.25, "Sc": 1.25, "In": -2.5}, "mean_basin_volumes_Å3": {"Ca": 15.5, "Sc": 16.4, "In": 47.8}}, "structure": {"cell": {"a": 5.185, "c": 6.848}, "sites": [["Ca", "2a", 0, 0, 0], ["Sc", "2c", "1/3", "2/3", 0.25], ["In", "2d", "1/3", "2/3", 0.75]], "relaxed_in": "r²SCAN", "starting_structure": "a calculated one from the Alexandria database"}, "ground_state": {"method": "r²SCAN", "program": "our DFT code", "energy_above_hull_meV_per_atom": 55, "magnetic_order": "none"}, "run_times": {"this_property": ["Our DFT code, r²SCAN single point with Bader charges (6 atoms, 800 k-points): 15 s on 4 vCPUs (AMD EPYC)."]}}